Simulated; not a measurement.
{"formula": "Tl3HSe2O8", "space_group": "C2/m", "property": "orbital make-up of the electronic states", "method": {"name": "r²SCAN, with Löwdin's projections of the states", "program": "our DFT code", "known_error": "In our tests on 61 crystals, our DFT code and VASP agreed within 0.05 eV on a centre and 1 point on a share nine times in ten, but another choice of orbitals often changes a share by 10 to 60% of itself, and typically moves a centre by 0.1 eV, or by 0.3 for an early metal's d and 0.7 for a metal's p."}, "notes": ["Our DFT code projects the states on free atoms' orbitals, made orthogonal by Löwdin's method, and our own script averages over energy, so counts and shares are approximate.", "A shell's centre is the mean energy of the middle 80% of its filled states, over all its element's atoms, and its marks are the means around their 10% and 90% points. Its count includes its share of the bonds, so a formally empty shell has one too.", "Energies are from the valence-band top, and states are counted down to −12 eV, or −17 for Tl 6s. A shell may have gaps between its marks, so its centre is a mean and needn't be a level. Weight in a distant band can pull a mark far out, and the centre too.", "The shares of the highest filled and the lowest empty state are means over any states that are degenerate with them. Those within 0.3 eV can differ, since a flatter band nearby can outweigh that state.", "The rest of the states lies in shells that aren't named, such as most elements' outer s, or in no orbital, as between the atoms.", "These states are calculated without spin–orbit coupling, which would split Se 4p and Tl 6p.", "The remaining notes are on the crystal's structure and ground state.", "The gap in r²SCAN is typically 20 to 30% too narrow, by our tests.", "With spin–orbit coupling a gap in r²SCAN is usually too narrow, so it needn't be nearer the real one than the gap without."], "caution": "Some of these results are doubtful; see the notes after them.", "structure": {"cell": {"a": 10.37, "b": 6.005, "c": 8.202, "beta": 112.78}, "sites": [["Tl", "2a", 0, 0, 0], ["Tl", "4i", 0.1947, 0, 0.6011], ["H", "2b", 0, 0.5, 0], ["Se", "4i", 0.4244, 0, 0.2357], ["O", "4i", 0.2768, 0, 0.2635], ["O", "4i", 0.3877, 0, 0.0144], ["O", "8j", 0.0164, 0.2733, 0.3136]], "relaxed_in": "r²SCAN", "starting_structure": "a calculated one, made by putting other elements into a structure from the Materials Project or the Crystallography Open Database and relaxing it with the learned potential PET-OMat"}, "values": {"filled_shells": {"Tl 6s": {"electrons_per_atom": 1.9, "centre_eV": -2.19, "lower_mark_eV": -4.4, "upper_mark_eV": -0.3}, "Tl 6p": {"electrons_per_atom": 0.5, "centre_eV": -3.02, "lower_mark_eV": -6.7, "upper_mark_eV": -1.2}, "H 1s": {"electrons_per_atom": 0.4, "centre_eV": -7.41, "lower_mark_eV": -10.2, "upper_mark_eV": -4.2}, "Se 4p": {"electrons_per_atom": 1.5, "centre_eV": -5.46, "lower_mark_eV": -6.6, "upper_mark_eV": -3.8}, "O 2p": {"electrons_per_atom": 4.8, "centre_eV": -2.46, "lower_mark_eV": -6.2, "upper_mark_eV": -0.7}}, "shares_within_0.3_eV_of_the_valence_band_top_percent": {"O 2p": 60, "Tl 6s": 37, "Tl 6p": 1, "the rest": 2}, "shares_within_0.3_eV_of_the_conduction_band_bottom_percent": {"Tl 6p": 52, "O 2p": 22, "Tl 6s": 2, "Se 4p": 1, "the rest": 23}, "shares_of_the_highest_filled_state_percent": {"O 2p": 61, "Tl 6s": 37, "the rest": 2}, "shares_of_the_lowest_empty_state_percent": {"Tl 6p": 39, "O 2p": 27, "Tl 6s": 4, "Se 4p": 1, "the rest": 29}}, "ground_state": {"method": "r²SCAN", "program": "our DFT code", "energy_above_hull_meV_per_atom": 9, "magnetic_order": "none"}, "notes_on_the_results": {"notes": ["What a shell has below the lowest energy that is counted, as in the 2s bands of N, O and F, is left out, so its count can be short. That limit may run through a band here, so the marks and centres of H 1s may depend on it."]}, "run_times": {"this_property": ["Our DFT code, r²SCAN single point with density of states (14 atoms, 100 k-points, 968-point k-mesh for the density of states): 42 s on 16 vCPUs (Intel Xeon)."]}}